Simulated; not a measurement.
{"formula": "CaSc2TiO6", "space_group": "R3", "property": "surface energy and band edges", "of": {"face": "(1 1 -2 0)", "terminations": ["O, with O at 0.29 Å and O at 0.63 Å beneath it as cut", "2 O, with O at 0.14 Å beneath it as cut"]}, "method": {"name": "r²SCAN on a slab, with HSE06 for the band edges that are marked so", "program": "dft", "known_error": "In our tests on ten faces, ionisation energies were on average 0.4 eV off in HSE06 and 0.8 in r²SCAN, and up to 1.1 and 1.7 too low (MgO), and seven faces' affinities 0.3 and 0.4 eV off on average, and up to 0.9 and 1.2; the surface energy is untested."}, "notes": ["The band edges are the crystal's own, and leave out the face's states in the gap, which either side may hold.", "The slab's two sides differ, so its energy and stress are their means, and any pair of numbers is in the order of the terminations.", "The slab is bare and stoichiometric. A learned potential (PET-OMat) chose its cut and starting positions, from which r²SCAN relaxed it, with its middle held. A reconstruction may have been missed.", "The remaining notes are on the crystal's structure and ground state.", "In a wide-gap oxide of Ti, V, Nb, Ta, Mo or W, the gap in r²SCAN is typically 0 to 15% below the measured edge of absorption, by our tests."], "caution": "Some of these results are doubtful; see the notes after them.", "structure": {"cell": {"a": 5.356, "c": 14.302}, "sites": [["Ca", "3a", 0, 0, 0], ["Sc", "3a", 0, 0, 0.2195], ["Sc", "3a", 0, 0, 0.7236], ["Ti", "3a", 0, 0, 0.5177], ["O", "9b", 0.0182, 0.3345, 0.1246], ["O", "9b", 0.0786, 0.7088, 0.2828]], "relaxed_in": "r²SCAN", "starting_structure": "a calculated one from the Alexandria database", "slab": {"atoms": 60, "thickness_A": 16.1, "surface_cell": {"a": 5.68, "b": 7.81, "gamma": 85.3}}}, "values": {"mean_surface_energy_J_per_m2": 1.24, "ionisation_energy_eV": [6.85, 6.44], "electron_affinity_eV": [2.93, 2.53], "ionisation_energy_hse06_eV": [7.58, 7.16], "electron_affinity_hse06_eV": [2.37, 1.95], "filled_surface_states_above_valence_top_eV": 0.18, "mean_tensile_surface_stress_averaged_over_directions_N_per_m": 1.6, "outer_atoms_move_out_from_slab_middle_A": [{"O": -0.31}, {"O": -0.21}]}, "ground_state": {"method": "r²SCAN", "program": "dft", "energy_above_hull_meV_per_atom": 74, "magnetic_order": "none"}, "notes_on_the_results": {"notes": ["Relaxing forms new Sc–O bonds of 2.02 Å in place of severed ones.", "It moves O atoms by up to 1.4 Å, so the values are of a face that has rearranged, and may no longer end as it was cut.", "The cut breaks 9.0 Sc–O (2.02 to 2.21 Å), 4.5 Ca–O (2.24 to 2.49 Å) and 4.5 Ti–O (1.93 to 2.05 Å) bonds per nm², for the two new faces together."]}, "run_times": {"this_property": ["The learned potential PET-OMat, first guess at the structure, which DFT may not use (10 atoms): 16 s on 4 vCPUs (AMD EPYC).", "The learned potential PET-OMat, screening and relaxations of candidate slabs, 6 runs (at most 128 atoms): from 1.9 min (1 face) to 7.3 min (14 faces) on 16 vCPUs (AMD EPYC), summing to 20 min.", "r²SCAN single point, 19 runs: from 17 s (60 atoms, 12 k-points, cell with vacuum) to 4.9 min (80 atoms, 66 k-points, cell with vacuum) on 16 vCPUs, summing to 31 min.", "r²SCAN single point, 6 runs (10 atoms): from 13 s (108 k-points) to 29 s (112 k-points) on 4 vCPUs (Intel Xeon), summing to 1.9 min.", "r²SCAN relaxation in a fixed cell, 2 runs (9 k-points, cell with vacuum): 38 s (40 atoms, 6 steps) and 52 s (60 atoms, 7 steps) on 16 vCPUs (Intel Xeon).", "r²SCAN single point with band energies (60 atoms, 12 k-points, bands at 29 k-points, cell with vacuum): 2.3 min on 16 vCPUs (Intel Xeon).", "r²SCAN single point with band energies, 2 runs (10 atoms, bands at 1 k-point): 8 s (4×4×4 k-mesh) and 12 s (50 k-points) on 4 vCPUs (Intel Xeon).", "HSE06 single point with band energies (10 atoms, 50 k-points, bands at 3 k-points): 22 s on 16 vCPUs (Intel Xeon).", "HSE06 single point (40 atoms, 6 k-points, cell with vacuum): 71 s on 16 vCPUs (Intel Xeon).", "Together these used 15 vCPU-hours.", "These runs were for 7 cuts of its faces together."]}}